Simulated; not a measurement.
{"formula": "C4H8BNaO4", "space_group": "C2/c", "property": "effective masses", "method": {"name": "r²SCAN+rVV10 without spin–orbit coupling or phonons, as the bare bands' conductivity masses, averaged over each edge's carriers at 300 K", "program": "The DFT code and BoltzTraP2 26.3.1", "known_error": "We have no test on bands as narrow as its holes', whose masses depend strongly on the functional, and whose real carriers often hop as small polarons, while in our tests the electrons' masses of 12 semiconductors were 8% off HSE06's."}, "notes": ["A carrier's mass is the harmonic mean over directions.", "The distance to the next band is the least at one k-point, among the states within 0.1 eV of the edge.", "The remaining notes are on the crystal's structure and ground state.", "The gap in r²SCAN+rVV10 is typically 20 to 30% too narrow, by our tests."], "values": {"electron_mass_mₑ": 1.5, "electron_masses_by_direction_mₑ": {"along c": 0.8, "normal to the bc plane": 2.0, "along b": 3.5}, "electron_density_of_states_mass_mₑ": 2.0, "effective_density_of_conduction_states_at_300_K_per_cm3": 7.2e+19, "conduction_bottom_at": "Γ", "distance_to_the_next_conduction_band_eV": 0.59, "hole_mass_mₑ": 3.8, "hole_masses_by_direction_mₑ": {"at 2° from the normal to the bc plane": 1.9, "at 2° from c": 4.9, "along b": 21}, "hole_density_of_states_mass_mₑ": 4.5, "effective_density_of_valence_states_at_300_K_per_cm3": 2.4e+20, "valence_top_at": "Γ", "distance_to_the_next_valence_band_eV": 0.31}, "structure": {"cell": {"a": 7.892, "b": 14.244, "c": 5.694, "beta": 104.48}, "sites": [["Na", "4e", 0, 0.0821, 0.25], ["H", "8f", 0.1009, 0.4041, 0.9444], ["H", "8f", 0.1439, 0.3209, 0.4002], ["H", "8f", 0.1512, 0.4722, 0.215], ["H", "8f", 0.1975, 0.2621, 0.1554], ["B", "4e", 0, 0.8806, 0.25], ["C", "8f", 0.1964, 0.4145, 0.1186], ["C", "8f", 0.2254, 0.3247, 0.2712], ["O", "8f", 0.0954, 0.1719, 0.603], ["O", "8f", 0.1366, 0.0633, 0.9192]], "relaxed_in": "r²SCAN+rVV10", "starting_structure": "a measured one from the Crystallography Open Database"}, "ground_state": {"method": "r²SCAN+rVV10", "program": "dft", "energy_above_hull_meV_per_atom": 188, "magnetic_order": "none"}, "run_times": {"this_property": ["r²SCAN+rVV10 single point with band energies, 6 runs (36 atoms, 36 k-points): from 5 s (bands at 5 k-points) to 20 s (bands at 320 k-points) on 16 vCPUs (AMD EPYC), summing to 84 s.", "BoltzTraP2, band interpolation and Boltzmann transport (36 atoms, 4 bands, 570 irreducible k-points): 16 s on 4 vCPUs (Intel Xeon).", "Together these used 23 vCPU-minutes."]}}